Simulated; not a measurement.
{"material": "amorphous SiO₂/largely crystalline HfO₂ with an oxide layer of 50% Dy and 50% In, at 3.6×10¹⁴ cations/cm²", "family": "thinner and thicker dipole layers between amorphous silica and largely crystalline hafnia", "design": {"dopant": "Dy", "codopant": "In", "share": 50, "cations": 4}, "added_cations_1e14_per_cm2": {"Dy": 1.81, "In": 1.81}, "method": "Learned potentials made this structure. NEP89 quenched the two films, and PET-MAD relaxed them, and then, with every mass set to 25 u, melted the middle of the stack at 5000 K, held it at 3200 K for 4.5 ps, cooled it to 1400 K in 9 ps and then to 100 K, and relaxed it. r²SCAN in our DFT code at 500 eV (PAW, Γ point, dipole correction) then relaxed it for up to 12 steps, towards 0.12 eV/Å. Atoms tagged 0 stayed where the potentials put them, and those tagged 2 moved as one body. The undoped stacks' and crystalline oxides' values were calculated beforehand in our DFT code, with the same PAW files. A threshold shift is the vacuum step of a blank, which is the same stack with a layer of HfO₂, less this stack's. The learned potential is poor for open 4f shells, so it melted Y in place of Dy, and only the DFT relaxation tells the two apart. There Dy is trivalent, with its 4f electrons held in the core, so their levels are left out of the gap. The blank's layer has as many cations as this one. What HSE06 adds to the blank is taken from a blank with eight. No cell was tested for whether bonds still join the silica to the hafnia.", "check_against_measurements": "At this dose the method failed its check. With La, Al and Y, mean shifts from the blank were 0.165 V off, where predicting no shift gives 0.166, though the three came out in the measured order. From the stack with no layer, which wasn't the check's zero, they were 0.05 V off. The measured values were interpolated or scaled from other doses, and the other elements and quantities are unchecked at this one. Measured with Dy alone, in other stacks: about −0.25 V from a 1 nm cap, of which an unknown share reached the interface (Van Elshocht et al., Journal of Vacuum Science and Technology B 27, 209, 2009). No measured shift was compared for In.", "limits": "There is no silicon channel, gate metal or fixed charge, and the layer was put at the interface by hand. The potentials have no explicit long-range electrostatics. PET-MAD's energies favour large dipoles more than r²SCAN's do, so it probably exaggerates differences between layers. The slab's free faces can set its gap. The melt's height is fixed by an assumed volume for each oxide, which the added thickness mostly repeats.", "note": "This is one small glass. Its step scatters from glass to glass by 0.6 to 1.2 V, depending on the layer, so only the mean of many is a prediction. A state's shares are as our DFT code divides it among the atoms, and another division would give other shares.", "caution": "Some of these results are doubtful; see the notes after them.", "zero_of_the_shifts": "The blank only adds HfO₂ to HfO₂, which should shift nothing, yet its vacuum step lies 0.21 ± 0.05 V from that of the stack with no layer, for an unknown cause. So the zero of these shifts is unsure by about that much, and those from the blank were mostly more negative than the measured ones. This layer's mean shift is negative from the blank and positive from the stack with no layer, so the calculation doesn't show which way it moves a threshold.", "threshold_shift_of_all_cells_V": {"mean": -0.118, "standard_error": 0.064, "cells": 128, "mean_from_the_stack_with_no_layer": 0.095}, "r2SCAN": {"vacuum_step_hafnia_less_silica_eV": -2.034, "slab_gap_eV": 4.081, "highest_filled_state_shares": {"O": 0.95, "Si": 0.03, "Hf": 0.0, "In": 0.03, "Dy": 0.0}, "lowest_empty_state_shares": {"O": 0.53, "Si": 0.05, "Hf": 0.19, "In": 0.22, "Dy": 0.01}, "threshold_shift_V": 0.078, "largest_force_left_eV_per_angstrom": 0.118, "dopants": {"Dy": {"effective_coordination_number": 5.06, "oxygen_bond_angstrom": 2.265, "share_of_its_oxygens_on_Si": 0.58, "share_of_its_oxygens_on_Hf": 0.58}, "In": {"effective_coordination_number": 3.98, "oxygen_bond_angstrom": 2.045, "share_of_its_oxygens_on_Si": 0.89, "share_of_its_oxygens_on_Hf": 0.11}}, "Si_O_Si_bridges": 42, "oxygens_on_one_Si": 12, "O_O_bonds": 0}, "structure_from_the_learned_potentials": {"cell_angstrom": [10.5, 10.5, 28.0], "elements": "O O O O O Si O Si O O O O Si O Si O Si O Si O O O O Si O Si Si Si O Si O O O Si O Si Si O Si Si O O Si O O Si O Si O O O O O O O Si Si O O O O Si O O O O O O Si O O Si O O O O Hf O Hf Hf Hf Hf O O O O O O O Hf O O O O O O Hf O Hf Hf O O O O O O Hf O O O O Hf O Hf O O O Hf O Hf O O O O Hf O O O O O Hf Hf Hf O O Hf Hf O O Hf O Hf Hf Hf In Dy O O O In O O O Dy", "tags": "1110100010101001100111111110100100011111110100100011001110100000010000101121112222212122212111212212111121221121212122222211221222121111121121121111111111", "positions_angstrom": [[2.367, 2.371, 15.03], [2.188, 7.981, 10.191], [5.784, 5.813, 11.525], [7.817, 4.798, 8.152], [0.07, 4.135, 12.292], [1.522, 1.25, 6.402], [5.402, 3.393, 7.896], [4.64, 0.647, 6.533], [6.204, 10.383, 12.982], [2.52, 8.545, 5.582], [4.102, 4.569, 9.949], [1.077, 5.396, 6.882], [4.486, 0.413, 9.7], [9.558, 6.74, 8.114], [8.636, 4.002, 6.996], [9.46, 0.948, 9.373], [0.934, 8.138, 11.252], [3.071, 0.876, 6.288], [10.462, 2.067, 8.755], [4.293, 8.622, 13.478], [1.311, 8.343, 12.801], [7.671, 6.787, 9.961], [4.998, 1.713, 10.482], [9.786, 5.386, 11.54], [10.024, 1.393, 11.882], [8.168, 2.752, 14.953], [4.667, 9.865, 12.587], [1.106, 8.886, 6.299], [8.384, 5.767, 12.273], [4.436, 5.568, 5.9], [0.708, 10.421, 5.839], [0.7, 2.786, 10.041], [4.964, 9.688, 5.899], [10.241, 6.297, 6.694], [1.336, 2.779, 5.796], [7.543, 9.474, 12.586], [4.373, 4.974, 11.515], [8.082, 10.25, 11.258], [2.442, 1.386, 13.709], [9.555, 0.214, 10.819], [3.129, 5.838, 12.022], [9.437, 4.832, 10.068], [2.011, 4.146, 6.428], [0.032, 9.425, 10.792], [1.316, 8.785, 7.926], [4.153, 4.334, 8.38], [1.853, 2.34, 12.511], [5.995, 3.208, 6.371], [0.04, 7.7, 5.916], [4.352, 5.691, 7.521], [0.125, 6.722, 11.254], [8.629, 9.337, 13.722], [7.597, 3.036, 6.266], [9.241, 5.176, 6.027], [3.004, 10.306, 9.32], [0.539, 2.654, 11.638], [7.167, 6.589, 11.505], [9.753, 3.099, 7.737], [6.964, 8.027, 12.177], [5.626, 4.54, 5.506], [3.855, 8.33, 7.821], [4.02, 8.399, 6.191], [4.667, 7.1, 5.455], [5.421, 1.825, 5.767], [1.115, 1.322, 7.947], [4.72, 9.751, 10.959], [2.792, 3.655, 7.782], [5.012, 0.698, 8.117], [2.661, 8.774, 8.843], [3.067, 4.83, 5.386], [4.562, 3.754, 12.525], [8.626, 5.834, 9.082], [1.578, 0.13, 14.104], [5.878, 3.016, 18.704], [2.236, 2.012, 22.612], [2.25, 5.538, 18.839], [3.906, 9.411, 18.407], [0.404, 5.553, 16.938], [7.485, 8.409, 22.185], [2.234, 5.823, 21.09], [0.485, 8.41, 22.188], [0.485, 3.159, 22.187], [7.485, 6.936, 20.797], [7.47, 0.36, 17.112], [0.484, 9.661, 20.603], [5.695, 8.298, 18.772], [0.486, 1.688, 20.798], [5.736, 7.264, 22.611], [0.486, 4.411, 20.605], [5.754, 6.865, 17.368], [9.233, 9.703, 22.558], [7.455, 8.05, 16.936], [2.253, 3.02, 18.656], [0.528, 2.89, 16.856], [9.234, 2.012, 22.611], [7.003, 2.519, 13.911], [3.986, 8.409, 22.188], [7.484, 1.687, 20.797], [5.734, 1.531, 17.334], [5.734, 5.823, 21.089], [0.051, 8.241, 16.571], [4.033, 0.301, 16.939], [5.762, 5.561, 18.962], [4.063, 7.976, 16.838], [2.234, 7.263, 22.614], [9.237, 8.251, 18.783], [5.734, 0.574, 21.087], [9.235, 7.262, 22.613], [5.682, 0.309, 18.948], [2.23, 0.282, 18.859], [3.983, 4.409, 20.606], [0.462, 9.422, 18.418], [7.484, 9.66, 20.601], [2.409, 6.678, 17.03], [3.983, 9.659, 20.604], [9.202, 3.054, 18.627], [2.232, 9.704, 22.562], [2.234, 0.574, 21.088], [0.485, 6.937, 20.798], [9.235, 0.574, 21.086], [5.735, 2.013, 22.612], [5.734, 4.455, 22.564], [9.278, 0.28, 18.924], [9.24, 5.568, 18.936], [7.485, 3.159, 22.188], [3.985, 1.687, 20.798], [7.484, 2.822, 16.569], [3.984, 6.936, 20.801], [7.482, 4.41, 20.604], [2.232, 4.454, 22.564], [7.521, 4.219, 18.445], [9.235, 5.823, 21.088], [7.47, 9.414, 18.509], [4.105, 2.764, 16.988], [7.465, 5.598, 16.991], [2.335, 1.666, 17.116], [4.03, 4.141, 18.494], [9.234, 4.452, 22.561], [0.489, 0.331, 16.916], [9.272, 1.539, 17.264], [5.735, 9.705, 22.561], [0.503, 4.203, 18.487], [9.167, 6.884, 17.308], [3.985, 3.158, 22.189], [5.669, 2.109, 12.412], [10.333, 9.806, 14.836], [3.909, 0.806, 13.126], [9.178, 4.001, 14.831], [4.107, 5.504, 17.008], [2.88, 7.191, 13.462], [2.078, 6.169, 15.08], [2.123, 8.25, 18.399], [9.161, 1.422, 15.205], [0.783, 4.173, 14.986]]}, "structure_after_r2SCAN": {"cell_angstrom": [10.5, 10.5, 28.0], "elements": "O O O O O Si O Si O O O O Si O Si O Si O Si O O O O Si O Si Si Si O Si O O O Si O Si Si O Si Si O O Si O O Si O Si O O O O O O O Si Si O O O O Si O O O O O O Si O O Si O O O O Hf O Hf Hf Hf Hf O O O O O O O Hf O O O O O O Hf O Hf Hf O O O O O O Hf O O O O Hf O Hf O O O Hf O Hf O O O O Hf O O O O O Hf Hf Hf O O Hf Hf O O Hf O Hf Hf Hf In Dy O O O In O O O Dy", "tags": "1110100010101001100111111110100100011111110100100011001110100000010000101121112222212122212111212212111121221121212122222211221222121111121121121111111111", "positions_angstrom": [[2.734, 2.31, 14.779], [2.192, 7.964, 10.203], [5.706, 5.959, 11.565], [7.817, 4.798, 8.152], [0.167, 4.198, 12.207], [1.522, 1.25, 6.402], [5.402, 3.393, 7.896], [4.64, 0.647, 6.533], [6.364, 10.361, 13.03], [2.52, 8.545, 5.582], [4.174, 4.538, 9.946], [1.077, 5.396, 6.882], [4.56, 0.409, 9.674], [9.558, 6.74, 8.114], [8.636, 4.002, 6.996], [9.46, 0.972, 9.384], [0.922, 8.144, 11.237], [3.071, 0.876, 6.288], [10.462, 2.067, 8.755], [4.342, 8.69, 13.306], [1.301, 8.241, 12.812], [7.65, 6.768, 9.957], [5.064, 1.74, 10.414], [9.771, 5.404, 11.524], [10.159, 1.459, 11.845], [8.576, 2.71, 14.627], [4.867, 9.908, 12.467], [1.106, 8.886, 6.299], [8.349, 5.723, 12.257], [4.436, 5.568, 5.9], [0.708, 10.421, 5.839], [0.747, 2.84, 9.964], [4.964, 9.688, 5.899], [10.241, 6.297, 6.694], [1.336, 2.779, 5.796], [7.69, 9.472, 12.585], [4.419, 4.927, 11.505], [8.156, 10.311, 11.267], [2.688, 1.435, 13.413], [9.624, 0.273, 10.834], [3.065, 5.644, 11.983], [9.431, 4.831, 10.062], [2.011, 4.146, 6.428], [0.106, 9.488, 10.818], [1.316, 8.785, 7.926], [4.153, 4.334, 8.38], [2.014, 2.519, 12.367], [5.995, 3.208, 6.371], [0.04, 7.7, 5.916], [4.352, 5.691, 7.521], [0.029, 6.788, 11.219], [8.854, 9.284, 13.622], [7.597, 3.036, 6.266], [9.241, 5.176, 6.027], [3.052, 10.275, 9.396], [0.636, 2.733, 11.554], [7.162, 6.601, 11.504], [9.753, 3.099, 7.737], [7.062, 8.046, 12.175], [5.626, 4.54, 5.506], [3.855, 8.33, 7.821], [4.02, 8.399, 6.191], [4.667, 7.1, 5.455], [5.421, 1.825, 5.767], [1.115, 1.322, 7.947], [4.986, 9.758, 10.848], [2.792, 3.655, 7.782], [5.012, 0.698, 8.117], [2.661, 8.774, 8.843], [3.067, 4.83, 5.386], [4.779, 3.736, 12.501], [8.626, 5.834, 9.082], [1.802, 0.167, 13.629], [6.299, 2.858, 18.345], [2.665, 1.852, 22.228], [2.671, 5.392, 18.493], [4.347, 9.275, 18.026], [0.824, 5.407, 16.615], [7.915, 8.25, 21.801], [2.663, 5.664, 20.706], [0.914, 8.251, 21.804], [0.915, 3.0, 21.803], [7.915, 6.777, 20.413], [7.906, 0.232, 16.739], [0.914, 9.502, 20.219], [6.13, 8.15, 18.399], [0.915, 1.529, 20.413], [6.166, 7.105, 22.227], [0.915, 4.252, 20.22], [6.181, 6.726, 16.998], [9.662, 9.544, 22.174], [7.889, 7.916, 16.572], [2.684, 2.89, 18.304], [0.943, 2.743, 16.531], [9.664, 1.852, 22.227], [7.474, 2.554, 13.493], [4.415, 8.25, 21.804], [7.914, 1.527, 20.413], [6.16, 1.392, 16.956], [6.164, 5.664, 20.705], [0.514, 8.076, 16.23], [4.455, 0.161, 16.561], [6.188, 5.411, 18.582], [4.478, 7.845, 16.488], [2.664, 7.103, 22.229], [9.669, 8.098, 18.415], [6.164, 0.414, 20.702], [9.664, 7.103, 22.228], [6.108, 0.154, 18.561], [2.651, 0.148, 18.485], [4.412, 4.25, 20.222], [0.884, 9.279, 18.036], [7.914, 9.501, 20.217], [2.824, 6.553, 16.738], [4.412, 9.5, 20.22], [9.601, 2.903, 18.254], [2.662, 9.545, 22.177], [2.664, 0.415, 20.704], [0.915, 6.778, 20.414], [9.664, 0.415, 20.702], [6.164, 1.854, 22.228], [6.164, 4.296, 22.179], [9.719, 0.132, 18.535], [9.653, 5.417, 18.567], [7.914, 2.999, 21.804], [4.415, 1.528, 20.414], [7.843, 2.708, 16.206], [4.414, 6.776, 20.417], [7.912, 4.251, 20.22], [2.661, 4.295, 22.18], [7.93, 4.067, 18.064], [9.665, 5.664, 20.704], [7.904, 9.275, 18.118], [4.532, 2.623, 16.629], [7.886, 5.464, 16.631], [2.755, 1.537, 16.789], [4.468, 3.995, 18.118], [9.664, 4.293, 22.176], [0.912, 0.176, 16.514], [9.715, 1.41, 16.874], [6.165, 9.545, 22.176], [0.91, 4.049, 18.127], [9.59, 6.731, 16.953], [4.414, 2.999, 21.804], [5.943, 2.14, 12.226], [10.747, 9.592, 14.477], [4.153, 0.88, 12.888], [9.579, 3.967, 14.636], [4.521, 5.372, 16.651], [3.052, 7.191, 13.222], [2.431, 6.071, 14.819], [2.557, 8.124, 18.075], [9.556, 1.377, 14.84], [1.205, 4.103, 14.645]]}, "notes_on_the_results": {"known_limit": "Where our DFT code holds a lanthanide's 4f shell in the core, it uses pslibrary's PAW files with an added f projector. That projector was set by agreement with VASP, so a repeat in VASP isn't wholly independent. "}, "run_times": ["melt and quench of 2 cells with the learned potential PET-MAD, 64 runs (154 atoms): 1,740 to 5,097 s each on 4 vCPUs (AMD EPYC, Intel Xeon).", "r²SCAN relaxation in our DFT code, 128 runs (154 atoms): 79 to 1,364 s each on 16 vCPUs (AMD EPYC, Intel Xeon).", "HSE06 single point in our DFT code, 4 runs (154 atoms): 399 to 471 s each on 16 vCPUs (AMD EPYC)."]}